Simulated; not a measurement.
{"formula": "Rb6BrCl5", "space_group": "C2/m", "property": "refractive index and optical absorption", "method": {"name": "r²SCAN+rVV10 by independent particles, moved to HSE06's gap, without excitons, local fields, phonons or spin–orbit coupling", "program": "dft", "known_error": "In our tests on 54 crystals with direct gaps over 1.2 eV, it missed the refractive index measured below the gap by 3% on average, while Abbe numbers were about a quarter too high, and absorption near the edge was often only half the measured."}, "notes": ["The onsets rest on HSE06's gap, which is too narrow in such halides, and leave out excitons, which lower a real edge and so take back part of that error. In our tests on five, that gap lay from 1.5 eV under the measured edge of absorption to 0.3 above it.", "The remaining notes are on the crystal's structure and ground state.", "The gap of a halide in r²SCAN+rVV10 is typically 25 to 35% too narrow, by our tests."], "caution": "Some of these results are doubtful; see the notes after them.", "values": {"refractive_index_at_long_wavelengths": 1.56, "electronic_permittivity": 2.42, "refractive_index_at_589_nm": 1.57, "birefringence_at_long_wavelengths": 0.0, "birefringence_at_589_nm": 0.0, "abbe_number": 48, "onset_of_direct_absorption_at_1_per_μm_eV": 6.06, "onset_above_band_gap_eV": 0.03, "onset_of_direct_absorption_at_10_per_μm_eV": 6.95, "direct_absorption_at_589_nm_per_μm": 0, "efficiency_of_an_ideal_solar_cell_0.5_μm_thick_by_direct_absorption_percent": 0.0}, "structure": {"cell": {"a": 8.083, "b": 13.996, "c": 8.08, "beta": 109.49}, "sites": [["Rb", "4i", 0.2564, 0, 0.7461], ["Rb", "8j", 0.2447, 0.3294, 0.746], ["Br", "2a", 0, 0, 0], ["Cl", "2d", 0, 0.5, 0.5], ["Cl", "4g", 0, 0.333, 0], ["Cl", "4h", 0, 0.1645, 0.5]], "relaxed_in": "r²SCAN+rVV10", "starting_structure": "a calculated one from the Alexandria database"}, "ground_state": {"method": "r²SCAN+rVV10", "program": "dft", "energy_above_hull_meV_per_atom": 7, "magnetic_order": "none"}, "notes_on_the_results": {"notes": ["Every transition is moved up by 0.74 eV, which makes the least direct gap 6.03 eV, as in HSE06. That is also its band gap.", "The transition across r²SCAN+rVV10's least direct gap, at Γ, is allowed: its Kane energy 2|p|²/m is 4.64 eV, as a mean over polarisations. That is summed over the 3 transitions within about 0.03 eV of the lowest.", "The polarisations' onsets lie close together: their spread, from where one reaches 1 per μm to where all do, is 0.02 eV.", "Up to 13 eV, the mean ε₂, smoothed by 0.1 eV, has peaks of 3.3 at 9.0 eV and 3.7 at 11.2 eV.", "Spin–orbit coupling, which is left out, narrows the least direct gap by 0.12 eV, and may move the onsets by as much."]}, "run_times": {"this_property": ["HSE06 single point with band energies (12 atoms, 18 k-points, bands at 5 k-points): 30 s on 16 vCPUs (Intel Xeon).", "r²SCAN+rVV10 single point with independent-particle optics (12 atoms, 36 k-points, 122 bands, k·p interpolation between the k-points): 1.9 min on 4 vCPUs (Intel Xeon).", "r²SCAN+rVV10 single point with independent-particle optics (12 atoms, 36 k-points, 1 k-point for the optics, 40 empty bands): 47 s on 4 vCPUs (Intel Xeon).", "Together these used 19 vCPU-minutes."]}}